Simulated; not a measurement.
{"formula": "CoMoPoO6", "space_group": "P2_12_12", "property": "magnetic ordering temperature, exchange couplings and magnons", "method": {"name": "r²SCAN+U+rVV10 (U = 2.3 eV on Co and 2.7 eV on Mo) fit to collinear orders' energies, with a classical Monte Carlo", "program": "The DFT code and UppASD 6.0.2", "known_error": "On oxides and fluorides with a U it was mostly too low, and came within a quarter of the measured ordering temperature for 7 of 9 in our first test but only 1 of 11 in a second, where it gave 0.1 to 2 times the measured one, and it was far too high for a ferromagnetic iodide."}, "notes": ["These values belong to the calculated collinear order, which may well not be the real one, and another order would have others.", "The couplings are from the energies of collinear orders, with the relaxed crystal held. 16 runs were made, in cells of up to 36 atoms. The k-meshes have 18 to 36 points.", "The model leaves out anisotropy, which can hold a collinear order against a small gain.", "The Curie–Weiss temperature is much rougher than an ordering temperature, and can have the wrong sign where couplings compete.", "A coupling's neighbours are the number of such pairs that an atom of its first site has, on average.", "With the same couplings, quantum spins S would have mean-field and Curie–Weiss temperatures (S + 1)/S times as large as these classical ones.", "With a U the couplings and magnons may still be too strong. Classical spins order too low, which can hide that in the temperature.", "The values leave out spin–orbit coupling.", "The remaining notes are on the crystal's structure and ground state.", "Nearly all the compounds of Po from which the hull is built are copies of like elements' compounds, so a missing competing phase is likelier than usual.", "In our tests on oxides, the gap in r²SCAN with a U missed measured ones by 0.5 eV on average, and was about as often too wide as too narrow.", "r²SCAN+U+rVV10 can choose the wrong magnetic order, or give one to a crystal that really has none."], "caution": "Some of these results are doubtful; see the notes after them.", "structure": {"cell": {"a": 5.109, "b": 5.3, "c": 8.596}, "sites": [["Co", "2a", 0, 0, 0.0213], ["Mo", "2b", 0, 0.5, 0.6935], ["Po", "2b", 0, 0.5, 0.2665], ["O", "4c", 0.1539, 0.7076, 0.5677], ["O", "4c", 0.2303, 0.3099, 0.1136], ["O", "4c", 0.246, 0.8213, 0.2042]], "relaxed_in": "r²SCAN+U+rVV10 (U = 2.3 eV on Co and 2.7 eV on Mo)", "starting_structure": "a guess, made by putting other elements into another crystal's structure, with its cell estimated from like compounds, by learned potentials and a fit to DFT's volumes"}, "values": {"neel_temperature_K": 21, "mean_field_temperature_K": 53, "curie_weiss_temperature_K": -59, "model_keeps_the_order": false, "magnon_bandwidth_meV": null, "mean_spins_with_what_they_induce_μB": {"Co": 3.0}, "chief_couplings": [{"pair": "Co–Co", "distance_Å": 3.7, "neighbours": 4, "spins": "opposed", "J_meV": -3.61}, {"pair": "Co–Co", "distance_Å": 5.11, "neighbours": 2, "spins": "parallel", "J_meV": -0.18}, {"pair": "Co–Co", "distance_Å": 5.3, "neighbours": 2, "spins": "parallel", "J_meV": -0.12}, {"pair": "Co–Co", "distance_Å": 7.36, "neighbours": 2, "spins": "parallel", "J_meV": -0.08}, {"pair": "Co–Co", "distance_Å": 8.6, "neighbours": 2, "spins": "parallel", "J_meV": 0.0}]}, "ground_state": {"method": "r²SCAN+U+rVV10", "program": "dft", "energy_above_hull_meV_per_atom": 32, "magnetic_order": "antiferromagnetic"}, "notes_on_the_results": {"notes": ["They are fitted to E = −Σ J e·e over pairs of unit vectors, so a positive J favours parallel spins. There are 5 couplings, out to 8.6 Å, which take in those of longer bonds. The fit has no separate term for one bond within that reach, at 7.36 Å, so its coupling is either missing or taken in by others. The fit misses the energies by 0.00 meV per spin, where those energies span 14 meV per spin.", "All of one atom's couplings add up to: Co +13.7 meV. In such a sum each counts as positive where it favours this order. In the model, parallel spins lie 14 meV per spin above this order, with the structure held.", "Cooled in UppASD, the model ends in another collinear order, 0.01 meV per spin below this order. That gain is 0.1% of the cooled state's energy. In that state the Co–Co pairs at 8.60 Å that are parallel in this order have a mean cosine of −1.00.", "In a classical Monte Carlo (UppASD) the cooled state orders at 21 K, against 53 K in mean field. That state isn't the collinear order that was calculated, but is nearly level with it and has no net moment either, so its temperatures are taken for the crystal's. In one direction its order has next to no stiffness, since its layers or chains are hardly coupled or since couplings cancel, and a lone layer or chain of such spins never quite orders. So the Monte Carlo's figure is only an estimate: the temperature at which the order spreads across the finite sample that was simulated, or across one of its layers. Whether and where the real crystal orders would depend on its anisotropy and on quantum fluctuations, which are left out."]}, "run_times": {"this_property": ["r²SCAN+U+rVV10 single point, 2 runs (18 atoms, 36 k-points, spin-polarised): 83 s to 1.7 min each on 4 vCPUs (Intel Xeon).", "r²SCAN+U+rVV10 single point, 14 runs (36 atoms, spin-polarised): from 47 s to 3.8 min (both of those: 24 k-points) on 16 vCPUs, summing to 26 min.", "UppASD, classical Heisenberg Monte Carlo temperature scan with the model's ground state and spin waves (2 spins and 12 couplings per cell, supercells of some thousands of spins): 71 s on 16 vCPUs (AMD EPYC).", "Together these used 7.5 vCPU-hours."]}}